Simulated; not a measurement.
{"step": "TaF* → Ta* + F*", "face": "TaSi₂(10-12)", "about": "Part of a network of reactions for the thermal atomic layer deposition of TaSi2 on itself. The slab was cut from the crystal at rev-vdW-DF2's lattice (a = 4.800, c = 6.586 Å), and is 7.6 Å thick, with its lowest 52% of atoms held and Si outermost. In rev-vdW-DF2 it had the lowest surface energy of 24 endings of 6 low-index faces that aren't polar, each in its smallest cell, at chemical potentials midway between those of the film's equilibria with its two neighbouring solids. In rev-vdW-DF2's tests of this slab with Cl, CO and an adatom, a finer k-mesh than the energies' moved an energy of adsorption by up to 0.009 eV (0.6%), a wider cell (where the site was the same) by 0.01 eV (0.7%), and more held layers by 0.06 eV (3.8%), where the percentages are of those energies' mean size.", "method": "Plane-wave PAW DFT in our DFT code. rev-vdW-DF2 made the structures and vibrations, from starts that learned potentials proposed, and r²SCAN+rVV10, optB88-vdW and RPBE are single points on those structures. optB88-vdW is close kin to rev-vdW-DF2, so their agreement shows little, and RPBE has no dispersion, so it binds large fragments too weakly. A star marks what is adsorbed. Each fragment is alone in its cell on a clean face, where a film that grows is crowded and rough. Energies are electronic, with no zero-point energy unless they say so. The slab is Ta27Si60, with its lowest 45 atoms held, in a cell of 1.53 nm² by 22.5 Å, with a dipole correction. Its k-mesh is 2×2 shifted for structures and 3×3 shifted for energies, which are extrapolated from a Gaussian smearing of 0.2 eV. Each energy had a search for lower electronic states. rev-vdW-DF2's also tested for a magnet, and the other methods have spin only where it found one. Wavenumbers are with the slab held still, so by the reduced mass the stretch of a bond to one of its atoms is too low, by up to about half where that atom is much the lighter. Reactants and products are each at their lowest found, and apart, from runs that aren't among those timed here. Atoms count as bonded within 1.22 times the sum of their covalent radii plus 0.1 Å, and hollows of different stacking aren't told apart.", "search": "The learned potential PET-MAD began 18 scans and 40 guesses with the bonds half made, and refined the lowest, which it also tried at 24 other places. Another learned potential climbed from 32 copies of the lowest tops. DFT tried 2 of the lowest paths, and a lower one may exist. Moves between sites and conformers are taken to be faster than the step. One calculator jumped between all these structures, which is the likely cause of any warning on its trajectory's energy.", "known_errors": ["Against 15 barriers of small molecules on Ru, Rh, Ir and NiAl, derived from measurements (three are those of functionals that match molecular beams, one of them RPBE), the mean absolute error was 0.41 eV (46% of the mean size) in rev-vdW-DF2, 0.50 (55%) in r²SCAN+rVV10, 0.35 (39%) in optB88-vdW and 0.16 (18%) in RPBE. On average rev-vdW-DF2 put the 7 from the gas 0.56 eV (77%) too low, the 5 splittings on the surface 0.29 eV (31%) too low and the 3 recombinations 0.28 eV (22%) too high. In rev-vdW-DF2, 29 differences between them of over 0.2 eV (0.87 on average) were 58% off, and 86% had the right sign. So rev-vdW-DF2 missed our pass mark (0.2 eV and 25%, with differences under 50% off and 85% right in sign). RPBE met it. Trends between faces are barely tested. No measured case had a halogen, a precursor or a large ligand, or was on Mo or a silicide.", "In all 26 whole reactions that were checked against tabulated enthalpies (of metal halides, carbonyls and RuO₄), all four methods put the way from the gaseous precursor to the film too far uphill, by a mean 1.6 to 1.9 eV a molecule (47% to 57% of the mean size). Their spread doesn't show this error, and how it's shared among the steps is unknown.", "A random 162 steps were searched again on PET-MAD alone, about three times as hard and from another seed. In rev-vdW-DF2 its top was over 0.1 eV lower (about 14% of a typical barrier) in 24, and that much higher in 11. Only 10 of the lower ones were converged saddles that lead to the products, and those were at most 0.5 eV lower.", "As a test of the program alone, VASP made r²SCAN+rVV10 single points on the same structures for 1099 steps of smaller fragments without spin. Its barriers differed from our DFT code's by a mean 0.004 eV (0.6% of their mean size), and by at most 0.03."], "outcome": "The top is a saddle that was converged on DFT's forces, with a negative curvature along its mode. DFT relaxations from its two sides gave the structures before and after it. Those could stop at 0.05 eV/Å, so either may be a shelf and no true minimum.", "top_above_the_reactants_eV": {"rev-vdW-DF2": 1.24, "r²SCAN+rVV10": 1.33, "optB88-vdW": 1.23, "RPBE": 1.32, "range": "0.10 eV, 8% of their mean size (0.10 eV without RPBE)"}, "reaction_energy_eV": {"rev-vdW-DF2": 1.33, "r²SCAN+rVV10": 1.44, "optB88-vdW": 1.31, "RPBE": 1.37, "range": "0.13 eV, 10% of their mean size (0.13 eV without RPBE)", "signs": "agree"}, "rates": {"about": "By transition-state theory, at kT/h over the highest in free energy of the top and the two sides, with no tunnelling, diffusion or count of equivalent paths. Where two fragments meet, a constant is per site, and is to be multiplied by both coverages. The adsorbate's atoms vibrate harmonically on a rigid slab, with imaginary modes and those under 50 cm⁻¹ raised to that, which understates the entropy of what is loosely bound.", "°C": [200, 300, 400], "forward": {"rev-vdW-DF2_zero_point_change_to_the_top_eV": -0.01, "rev-vdW-DF2_prefactor_over_the_top_at_300_°C_per_s": "1.6e+12", "log10_rate_constant_per_s": {"rev-vdW-DF2": [-1.5, 1.1, 2.9], "r²SCAN+rVV10": [-2.6, 0.1, 2.1], "optB88-vdW": [-1.2, 1.3, 3.1], "RPBE": [-1.9, 0.7, 2.4], "range": [1.4, 1.2, 1.0], "range_without_RPBE": [1.4, 1.2, 1.0]}}, "backward": {"rev-vdW-DF2_zero_point_change_to_the_top_eV": -0.01, "rev-vdW-DF2_prefactor_over_the_top_at_300_°C_per_s": "2.8e+12", "log10_rate_constant_per_s": {"rev-vdW-DF2": [13.0, 13.1, 13.1], "r²SCAN+rVV10": [13.0, 13.1, 13.1], "optB88-vdW": [13.0, 13.1, 13.1], "RPBE": [13.0, 13.0, 12.9], "range": [0.0, 0.1, 0.2], "range_without_RPBE": [0.0, 0.0, 0.0]}}}, "in_rev-vdW-DF2": {"apart": {"TaF*": "Ta to 5 Si and 2 Ta", "Ta*": "Ta to 5 Si and 2 Ta", "F*": "F to 1 Si"}, "along_the_path": {"before": {"eV_against_the_top_on_the_structures_mesh": -1.23, "parting_Ta1–F2_Å": 1.89, "bonded": "Ta to 5 Si and 2 Ta"}, "top": {"eV_against_the_top_on_the_structures_mesh": 0.0, "parting_Ta1–F2_Å": 2.84, "bonded": "Ta to 5 Si and 2 Ta; F to 1 Si"}, "after": {"eV_against_the_top_on_the_structures_mesh": -0.02, "parting_Ta1–F2_Å": 3.3, "bonded": "Ta to 5 Si and 2 Ta; F to 1 Si"}}, "at_the_top": {"bonds_to_the_slab_Å": {"Ta1–Si(s)": [2.45, 2.51, 2.63, 2.66, 2.77], "Ta1–Ta(s)": [2.95, 3.16], "F2–Si(s)": [1.69]}, "bader_charge_e": -0.21, "bader_charges_e": {"Ta1": 0.67, "F2": -0.88}, "work_function_eV": {"clean": 4.94, "with_it": 4.74}, "d_band_centre_of_the_bonded_atoms_when_clean_eV": 0.62, "largest_move_of_a_slab_atom_Å": 0.3, "wavenumbers_cm-1": "51i 98 134 139 159 513", "structure_Å": "Ta1 0.00 0.00 0.75; F2 -0.24 -2.65 1.73; Si(s) -0.10 0.15 -1.69; Ta(s) -2.44 -0.78 -0.73; Ta(s) 0.67 2.69 -0.77; Si(s) 1.71 -1.39 -0.69; Si(s) -0.72 -2.60 0.11; Si(s) 2.39 0.91 0.05; Si(s) -1.74 1.69 0.12"}}, "notes": ["In rev-vdW-DF2, r²SCAN+rVV10, optB88-vdW, RPBE the top lies below the reactants or the products, so the barrier is only the rise to the higher of those."], "run_times": ["a search for a fragment's poses with the learned potential PET-MAD (89 atoms): 149 s on 16 vCPUs (AMD EPYC).", "a search for a step's saddles with the learned potential PET-MAD (89 atoms): 563 s on 16 vCPUs (AMD EPYC).", "rev-vdW-DF2 search for a saddle and its ends in our DFT code, with the learned potential PET-MAD choosing the steps (89 atoms): 758 s on 16 vCPUs (AMD EPYC).", "rev-vdW-DF2 relaxation of a slab in our DFT code (87 atoms): 36 s on 16 vCPUs (AMD EPYC).", "rev-vdW-DF2 single point on a slab in our DFT code, with a search for lower electronic states, 3 runs (87 to 89 atoms): 24 to 341 s each on 16 vCPUs (AMD EPYC, Intel Xeon).", "r²SCAN+rVV10 single point on a slab in our DFT code, with a search for lower electronic states, 2 runs (87 to 89 atoms): 109 to 148 s each on 16 vCPUs (AMD EPYC).", "optB88-vdW single point on a slab in our DFT code, with a search for lower electronic states, 2 runs (87 to 89 atoms): 45 to 52 s each on 16 vCPUs (AMD EPYC).", "RPBE single point on a slab in our DFT code, with a search for lower electronic states, 2 runs (87 to 89 atoms): 38 to 39 s each on 16 vCPUs (AMD EPYC).", "searches for saddles and their ends with a learned potential, and not DFT (89 atoms): 19 s on one shared H100.", "rev-vdW-DF2 force constants of an adsorbate by finite differences in our DFT code (89 atoms): 173 s on 16 vCPUs (AMD EPYC)."]}